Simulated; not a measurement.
{"formula": "RbHg2BSe4", "space_group": "I222", "property": "effective masses", "method": {"name": "r²SCAN+rVV10 without spin–orbit coupling or phonons, as the bare bands' conductivity masses, averaged over each edge's carriers at 300 K", "program": "The DFT code and BoltzTraP2 26.3.1"}, "notes": ["A carrier's mass is the harmonic mean over directions.", "The distance to the next band is the least at one k-point, among the states within 0.1 eV of the edge.", "Spin–orbit coupling on its heavy atoms can change the masses markedly.", "Coordinates of k are in the reciprocal axes of the conventional cell.", "The remaining notes are on the crystal's structure and ground state.", "Without spin–orbit coupling, a narrow gap in r²SCAN+rVV10 of a compound of Sb, Te, Hg or Tl can be too wide as well as too narrow."], "caution": "Some of these results are doubtful; see the notes after them.", "values": {"electron_mass_mₑ": 0.17, "electron_masses_by_direction_mₑ": {"along a": 0.11, "along b": 0.22, "along c": 0.24}, "electron_density_of_states_mass_mₑ": 0.17, "effective_density_of_conduction_states_at_300_K_per_cm3": 1.8e+18, "conduction_bottom_at": "Γ", "distance_to_the_next_conduction_band_eV": 3.22, "hole_mass_mₑ": 1.3, "hole_masses_by_direction_mₑ": {"along c": 0.97, "along b": 1.3, "along a": 1.9}, "hole_density_of_states_mass_mₑ": 1.3, "effective_density_of_valence_states_at_300_K_per_cm3": 3.6e+19, "valence_top_at": "zone-boundary point k = (0, 0, 1)", "distance_to_the_next_valence_band_eV": 0.27}, "structure": {"cell": {"a": 6.485, "b": 7.658, "c": 8.555}, "sites": [["Rb", "2a", 0, 0, 0], ["Hg", "4j", 0, 0.5, 0.1825], ["B", "2c", 0, 0, 0.5], ["Se", "8k", 0.1753, 0.1707, 0.3664]], "relaxed_in": "r²SCAN+rVV10", "starting_structure": "a calculated one from the Alexandria database"}, "ground_state": {"method": "r²SCAN+rVV10", "program": "dft", "energy_above_hull_meV_per_atom": 26, "magnetic_order": "none"}, "notes_on_the_results": {"notes": ["The gap of these bands, 0.83 eV, is well under HSE06's with spin–orbit coupling, 1.40, so a light band's mass is probably too light."], "on_the_method": {"known_error": "These bands' gap is far from HSE06's, which our tests don't cover, and a light band's mass can then be off by a factor of two or more."}}, "run_times": {"this_property": ["r²SCAN+rVV10 single point with band energies (8 atoms, 96 k-points, bands at 51 k-points): 29 s on 4 vCPUs (Intel Xeon).", "r²SCAN+rVV10 single point with band energies, 5 runs (8 atoms, 96 k-points): from 10 s (bands at 114 k-points) to 20 s (bands at 320 k-points) on 16 vCPUs (Intel Xeon), summing to 87 s.", "BoltzTraP2, band interpolation and Boltzmann transport (8 atoms, 4 bands, 539 irreducible k-points): 20 s on 4 vCPUs (AMD EPYC).", "Together these used 26 vCPU-minutes."]}}